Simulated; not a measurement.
{"what": "the O 1s XPS line, atom by atom", "series": ["the O 1s line in this stack, by the atom's bonds and depth, with typical atoms of the commonest and the most unlike bondings", "the O 1s line of O in each bonding at an interface, from that of the amorphous Al₂O₃ there, by the stack"], "stack": "Al₂O₃ on Ga-terminated GaAs(001)", "model": "The clean cell has 257 atoms and is 11.3 × 11.3 Å in the plane. It repeats 18 Å of GaAs and 13 Å of amorphous Al₂O₃, with no vacuum. The cell is a periodic stack of 18 Å of GaAs(001), at its own r²SCAN lattice in the plane, and 13 Å of amorphous Al₂O₃, of about 3.2 g/cm³. The channel's two faces have 31 Ga–O and 2 Ga–H bonds. The film has just enough oxygen to close every shell. The learned potentials NEP89 and PET-MAD melted the film and cooled it over about 140 ps, with restraints that kept the faces' chosen bonds, the layers and a small dipole, and kept it from crystallising. It was chosen from several such quenches for a clean gap and a weak field in the channel, in r²SCAN. r²SCAN made and undid 24 defects in it, to let it settle, and relaxed its atoms and its period. A real interface has many local structures, and this is only one model.", "method": "XPS binding energies by ΔSCF in VASP 6.6.1, with plane waves to 420 eV and PAW potentials, in the screened hybrid HSE06, the meta-GGA r²SCAN and the GGA PBEsol, each self-consistent. A binding energy is the total energy with one core electron taken from one atom, less the ground state's, with the atoms held. The valence electrons relax about the hole. The hole is spherical and has no spin, and the other core electrons are frozen, so there are no multiplets, spin–orbit splittings, satellites or widths. The structures were relaxed beforehand in our DFT code's HSE06. The runs have the one k-point (¼, ¼, ¼). The electron leaves the cell, and the hole's periodic images are removed by this study's own solution of Komsa and Pasquarello's model, with the layers' calculated optical permittivities. That leaves a lone hole at its nearest interface, with the thick layer on each side going on for ever, and with any layer of under 8.5 Å between them as it is. No layer has free carriers. The PAW files are Al_GW, As_GW, Ga_d, H and O. VASP's warning from BRMIX comes once, as a charged cell's run starts from neutral atoms' densities, and is harmless there. Where mixing didn't settle, a run went on by direct minimisation, and any error from FEXCP is that first try's.", "known_errors": "Against measurements, this study's HSE06 values (r²SCAN's at metals) were off on average by 0.32 eV (28.4%) in 55 shifts of atoms at interfaces or defects (with the right sign in 50 of the 51 of 0.3 eV or more), 0.33 eV (12.1%) in 16 shifts between layers (with the right sign in 16 of the 16 of 0.3 eV or more) and 0.42 eV (42% of a typical shift of 1 eV) in 38 lines counted from another element's or from a metal's Fermi level. Our marks are 25% with nine right signs in ten for each of the first two groups, and 0.5 eV for the third. By those, the first misses. Without GeO₂'s values, whose miss led us to change Ge's PAW file, the first group was 0.29 eV (26.6%) off, and the first misses. 49 more measured values have no calculated one. A measured peak's assignment to a bonding is itself often inferred, and some were measured on another shell, as Ga's and Ge's 3d. Of the shifts in the first two groups, O's 12 were 0.50 eV (32.1%) off. As a test of the frozen core, HSE06's shifts between gas molecules were set against all-electron ΔSCF in PySCF: O 1s was, on average over 15 shifts, 0.02 eV (1%) off. In r²SCAN, a cell of twice the area moved six shifts in three clean stacks by up to 0.04 eV (4% of a shift of 1 eV), and a 4 × 4 mesh of k-points by up to 0.01. A shift between two layers includes this model's interface dipole. Its error can only be judged from the band offsets, which have the functional's own error too. In our DFT code's HSE06 its barrier for holes from GaAs into amorphous Al₂O₃, as a mean over its interfaces, is 0.04 eV (1%) under the median of 3 laboratories' measurements, which span 0.7 eV.", "conventions": "A shift is positive where the binding energy is higher, and counts from a layer's mean line in the clean stack: O 1s from that of the amorphous Al₂O₃. A mean line is that of the layer's regular inner atoms, with their mean initial state and the mean screening of up to three of them. A shift's initial-state part is that of the core's Kohn–Sham level in the ground state, and its final-state part is the rest, which comes from how the hole is screened. Each binding energy is calculated as a difference from the same line in a gas, and put on an absolute scale by the measured O 1s at 539.9 eV in H₂O (as given in Huang, J. Chem. Theory Comput., 20, 7990, 2024). A shift uses no measured value. The valence edge of GaAs is its bulk's, at the layer's middle in the clean stack, in each functional's own bands, and a crystal's includes spin–orbit coupling. Its distance from this cell's last filled level is our DFT code's, with r²SCAN's for PBEsol. A measurement from the Fermi level is higher by that level's height over the edge. An IAO charge is an atom's charge in our DFT code's intrinsic atomic orbitals, in HSE06, without the hole. Atoms keep their numbers in the clean stack. A depth counts from the plane that divides two layers, which an interface's own atoms can lie on either side of. Interface 1 is the upper cation-terminated (001) face of GaAs under Al₂O₃. Interface 2 is the lower cation-terminated (001) face of GaAs under Al₂O₃.", "mean_lines": [{"line": "O 1s", "layer": "amorphous Al₂O₃", "inner_atoms": 54, "of_which_a_hole_counts_in_the_mean": 3, "shift_eV": "the zero", "O 1s binding energy from the valence edge of GaAs, eV": {"HSE06": 531.19, "r²SCAN": 531.46, "PBEsol": 531.67}, "standard_deviation_of_their_initial_state_shifts_in_PBEsol_eV": 0.45, "slope_of_the_layer's_initial_state_shifts_along_z_in_PBEsol_eV_per_nm": 0.04, "part of the line that is screening by the other layers, in the continuum model, eV": -0.14}], "atoms_with_a_hole": [{"atom": "O111", "place": "1.1 Å into the amorphous Al₂O₃ from interface 1", "bonds_angstrom": {"Ga99": 1.849, "Al167": 1.879, "Al192": 1.92}, "bond_angles_degrees": [98, 122, 138], "iao_charge": -0.83, "O 1s shift, eV": {"HSE06": -1.08, "r²SCAN": -1.1, "PBEsol": -1.05}, "parts_of_PBEsol's_shift_eV": {"initial_state": -0.16, "final_state": -0.89}}, {"atom": "O198", "place": "5.2 Å into the amorphous Al₂O₃ from interface 1", "bonds_angstrom": {"Al141": 1.814, "Al224": 1.83, "Al247": 1.899}, "bond_angles_degrees": [99, 124, 129], "iao_charge": -0.88, "O 1s shift, eV": {"HSE06": -0.52, "r²SCAN": -0.51, "PBEsol": -0.5}, "parts_of_PBEsol's_shift_eV": {"initial_state": -0.38, "final_state": -0.12}}, {"atom": "O204", "place": "6.2 Å into the amorphous Al₂O₃ from interface 2", "bonds_angstrom": {"Al245": 1.731, "Al146": 1.864, "Al212": 1.867}, "bond_angles_degrees": [96, 116, 144], "iao_charge": -0.89, "O 1s shift, eV": {"HSE06": 0.05, "r²SCAN": 0.04, "PBEsol": 0.03}, "parts_of_PBEsol's_shift_eV": {"initial_state": 0.01, "final_state": 0.02}}, {"atom": "O190", "place": "6.0 Å into the amorphous Al₂O₃ from interface 2", "bonds_angstrom": {"Al216": 1.777, "Al178": 1.777, "Al223": 1.87}, "bond_angles_degrees": [96, 113, 145], "iao_charge": -0.91, "O 1s shift, eV": {"HSE06": 0.47, "r²SCAN": 0.45, "PBEsol": 0.45}, "parts_of_PBEsol's_shift_eV": {"initial_state": 0.35, "final_state": 0.1}}, {"atom": "O177", "place": "5.8 Å into the amorphous Al₂O₃ from interface 2", "bonds_angstrom": {"Al231": 1.818, "Al207": 1.911, "Al146": 1.914, "Al212": 1.936}, "iao_charge": -0.86, "O 1s shift, eV": {"HSE06": 0.64, "r²SCAN": 0.62, "PBEsol": 0.61}, "parts_of_PBEsol's_shift_eV": {"initial_state": 0.59, "final_state": 0.02}}, {"atom": "O228", "place": "3.4 Å into the amorphous Al₂O₃ from interface 2", "bonds_angstrom": {"Al207": 1.88, "Al148": 1.895, "Al212": 1.909, "Al235": 2.188}, "iao_charge": -0.89, "O 1s shift, eV": {"HSE06": 0.01, "r²SCAN": -0.01, "PBEsol": 0.02}, "parts_of_PBEsol's_shift_eV": {"initial_state": 0.3, "final_state": -0.28}}, {"atom": "O171", "place": "1.9 Å into the amorphous Al₂O₃ from interface 2", "bonds_angstrom": {"Al195": 1.685, "Al132": 1.709}, "bond_angles_degrees": [157], "iao_charge": -0.95, "O 1s shift, eV": {"HSE06": -2.16, "r²SCAN": -2.13, "PBEsol": -2.07}, "parts_of_PBEsol's_shift_eV": {"initial_state": -1.79, "final_state": -0.28}}, {"atom": "O173", "place": "1.9 Å into the amorphous Al₂O₃ from interface 2", "bonds_angstrom": {"Al166": 1.745, "Al243": 1.759, "Al195": 1.87}, "bond_angles_degrees": [114, 121, 125], "iao_charge": -0.9, "O 1s shift, eV": {"HSE06": 0.43, "r²SCAN": 0.42, "PBEsol": 0.36}, "parts_of_PBEsol's_shift_eV": {"initial_state": 0.44, "final_state": -0.08}}, {"atom": "O118", "place": "at interface 2", "bonds_angstrom": {"Al166": 1.739, "Ga5": 1.938, "Ga2": 1.961}, "bond_angles_degrees": [109, 120, 125], "iao_charge": -0.81, "O 1s shift, eV": {"HSE06": -0.55, "r²SCAN": -0.6, "PBEsol": -0.6}, "parts_of_PBEsol's_shift_eV": {"initial_state": 0.51, "final_state": -1.11}}, {"atom": "O122", "place": "0.4 Å into the GaAs from interface 2", "bonds_angstrom": {"Al195": 1.698, "Ga2": 1.79}, "bond_angles_degrees": [121], "iao_charge": -0.91, "O 1s shift, eV": {"HSE06": -2.54, "r²SCAN": -2.56, "PBEsol": -2.43}, "parts_of_PBEsol's_shift_eV": {"initial_state": -1.36, "final_state": -1.07}}], "agreement_of_the_functionals_on_those_shifts": {"margin": 0.1, "all methods": {"on_each_atom's_sign": {"agree": 8, "disagree": 0, "too_close_to_tell": 2}, "on_each_pair's_order": {"agree": 42, "disagree": 0, "too_close_to_tell": 3}}, "r²SCAN against HSE06": {"on_each_atom's_sign": {"agree": 8, "disagree": 0, "too_close_to_tell": 2}, "on_each_pair's_order": {"agree": 42, "disagree": 0, "too_close_to_tell": 3}, "mean_difference": -0.013, "mean_absolute_difference_as_percent_of_the_mean_size": 2.5, "mean_absolute_difference_in_changes_between_atoms_as_percent_of_their_mean_size": 1.8}, "PBEsol against HSE06": {"on_each_atom's_sign": {"agree": 8, "disagree": 0, "too_close_to_tell": 2}, "on_each_pair's_order": {"agree": 42, "disagree": 0, "too_close_to_tell": 3}, "mean_difference": 0.007, "mean_absolute_difference_as_percent_of_the_mean_size": 5.3, "mean_absolute_difference_in_changes_between_atoms_as_percent_of_their_mean_size": 5.4}}, "PBEsol's initial-state shifts of all the O atoms, with no hole": [{"layer": "amorphous Al₂O₃", "bonded_to": "two Al", "atoms": 1, "mean_eV": -1.79}, {"layer": "amorphous Al₂O₃", "bonded_to": "three Al", "atoms": 58, "mean_eV": -0.08, "range_eV": [-0.91, 0.69]}, {"layer": "amorphous Al₂O₃", "bonded_to": "four Al", "atoms": 13, "mean_eV": 0.27, "range_eV": [-0.37, 0.73]}, {"layer": "amorphous Al₂O₃", "bonded_to": "two Al and one Ga", "atoms": 13, "mean_eV": -0.09, "range_eV": [-0.69, 0.5]}, {"layer": "amorphous Al₂O₃", "bonded_to": "one Al and one Ga", "atoms": 2, "mean_eV": -1.28, "range_eV": [-1.36, -1.2]}, {"layer": "amorphous Al₂O₃", "bonded_to": "two Ga and one Al", "atoms": 8, "mean_eV": 0.28, "range_eV": [0.09, 0.51]}], "median minutes for one hole on 32 CPUs, with each functional starting from the last one's orbitals": {"PBEsol": 5.0, "r²SCAN": 6.2, "HSE06": 44.3}, "run_times": ["single points of the ground state in VASP, in PBEsol, then r²SCAN, then HSE06 (257 atoms): 5,069 s on 32 vCPUs (AMD EPYC).", "single points with a core hole in VASP, in PBEsol, then r²SCAN, then HSE06, 10 runs (257 atoms): 2,431 to 4,156 s each on 32 vCPUs (AMD EPYC, Intel Xeon)."]}